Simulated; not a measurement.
{"formula": "Zr2SeS3", "space_group": "C2/m", "property": "surface energy and band edges", "of": {"face": "(4 0 -1)", "termination": "Se, with S at 1.06 Å, Zr at 1.25 Å and S at 1.96 Å beneath it as cut"}, "method": {"name": "r²SCAN+rVV10 on a slab, with HSE06 for the band edges that are marked so", "program": "dft", "known_error": "In our tests on ten faces, ionisation energies were on average 0.4 eV off in HSE06 and 0.8 in r²SCAN, and up to 1.1 and 1.7 too low (MgO), and seven faces' affinities 0.3 and 0.4 eV off on average, and up to 0.9 and 1.2; the surface energy is untested."}, "notes": ["Layers, chains or molecules can stay where the learned potential left them, with forces under the limit, so the outer atoms' moves are unsure.", "The cut isn't flat, but goes round some atoms.", "The cut breaks 2.5 Zr–S (2.59 Å) bonds per nm², for the two new faces together.", "The slab is bare and stoichiometric. A learned potential (PET-OMat) chose its cut and starting positions, from which r²SCAN+rVV10 relaxed it, with its middle held. A reconstruction may have been missed."], "caution": "The crystal's structure or ground state is in some doubt; see the notes after the results.", "structure": {"cell": {"a": 16.075, "b": 3.707, "c": 12.832, "beta": 130.54}, "sites": [["Zr", "4i", 0.2457, 0, 0.1206], ["Zr", "4i", 0.2528, 0, 0.626], ["Se", "4i", 0.1209, 0, 0.6865], ["S", "4i", 0.1314, 0, 0.1949], ["S", "4i", 0.3677, 0, 0.0549], ["S", "4i", 0.3662, 0, 0.5518]], "relaxed_in": "r²SCAN+rVV10", "starting_structure": "a calculated one from the Alexandria database", "slab": {"atoms": 60, "thickness_A": 18.4, "surface_cell": {"a": 3.71, "b": 21.41, "gamma": 85.0}}}, "values": {"surface_energy_J_per_m2": 0.31, "ionisation_energy_eV": 6.26, "electron_affinity_eV": 5.34, "ionisation_energy_hse06_eV": 6.5, "electron_affinity_hse06_eV": 5.16, "gap_at_face_eV": 0.92, "tensile_surface_stress_averaged_over_directions_N_per_m": 0.2, "outer_atoms_move_out_from_slab_middle_A": {"Se": -0.17}}, "measured": ["Measured on ZrS1.5Se0.5 (alloy, P-3m1): ionisation energy 6.74 eV ((001) face, photoemission threshold)."], "ground_state": {"method": "r²SCAN+rVV10", "program": "dft", "energy_above_hull_meV_per_atom": 10, "magnetic_order": "none"}, "notes_on_the_results": {"notes": ["The remaining notes are on the crystal's structure and ground state.", "At its size, the gap in r²SCAN+rVV10 is typically 20 to 40% too narrow, by our tests, and can be under half the real one."]}, "run_times": {"this_property": ["The learned potential PET-OMat, first guess at the structure, which DFT may not use (12 atoms): 10 s on 4 vCPUs (AMD EPYC).", "The learned potential PET-OMat, screening and relaxations of candidate slabs, 3 runs (at most 128 atoms): from 57 s (1 face) to 4.2 min (17 faces) on 16 vCPUs, summing to 6.1 min.", "r²SCAN+rVV10 relaxation in a fixed cell, 6 runs (12 k-points, cell with vacuum): from 16 s (24 atoms, 4 steps) to 87 s (60 atoms, 6 steps) on 16 vCPUs (AMD EPYC), summing to 4.6 min.", "r²SCAN+rVV10 single point, 11 runs: from 11 s (12 atoms, 144 k-points) to 65 s (60 atoms, 16 k-points, cell with vacuum) on 16 vCPUs (AMD EPYC), summing to 4.4 min.", "r²SCAN+rVV10 single point (24 atoms, 10 k-points, cell with vacuum): 25 s on 4 vCPUs (AMD EPYC).", "r²SCAN+rVV10 single point with band energies, 3 runs (cell with vacuum): from 31 s (36 atoms, 24 k-points, bands at 21 k-points) to 93 s (60 atoms, 16 k-points, bands at 14 k-points) on 16 vCPUs (AMD EPYC), summing to 3.5 min.", "r²SCAN+rVV10 single point with band energies, 2 runs (12 atoms, bands at 1 k-point): 11 s (60 k-points) and 14 s (81 k-points) on 4 vCPUs (AMD EPYC).", "HSE06 single point with band energies (12 atoms, 60 k-points, bands at 4 k-points): 32 s on 16 vCPUs (AMD EPYC).", "HSE06 single point, 3 runs (cell with vacuum): from 55 s (24 atoms, 10 k-points) to 81 s (36 atoms, 5 k-points) on 16 vCPUs (AMD EPYC), summing to 3.5 min.", "Together these used 6.1 vCPU-hours.", "These runs were for 3 cuts of its faces together."]}}